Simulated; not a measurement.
{"formula": "K2MnBr4", "space_group": "P2_1/m", "property": "refractive index and optical absorption", "method": {"name": "r²SCAN+U+rVV10 by independent particles, moved to HSE06's gap, without excitons, local fields, phonons or spin–orbit coupling", "program": "dft", "known_error": "We have no test on magnets, and in our tests on 54 other crystals with direct gaps over 1.2 eV, it missed the refractive index measured below the gap by 3% on average."}, "notes": ["In a magnet one shift for all transitions is crude, and those within an ion's own shell, which colour many such crystals, are missing.", "The onsets share the error of HSE06's gap. We have no test on such salts of divalent manganese, and in our tests on ten ionic halides without moments, to which it gave 4 to 6 eV, HSE06 was 1.1 to 2.6 eV narrower than the measured band gap.", "The remaining notes are on the crystal's structure and ground state.", "In our tests on five chlorides and bromides, the gap in r²SCAN with a U was up to 1.5 eV too narrow.", "r²SCAN+U+rVV10 can choose the wrong magnetic order, or give one to a crystal that really has none."], "structure": {"cell": {"a": 7.398, "b": 7.396, "c": 8.925, "beta": 108.2}, "sites": [["K", "2e", 0.2182, 0.25, 0.0554], ["K", "2e", 0.2577, 0.25, 0.5639], ["Mn", "2e", 0.7687, 0.25, 0.1978], ["Br", "2e", 0.5761, 0.25, 0.3819], ["Br", "2e", 0.5804, 0.25, 0.9115], ["Br", "4f", -0.0025, 0.4937, 0.7415]], "relaxed_in": "r²SCAN+U+rVV10 (U = 1.7 eV on Mn)", "starting_structure": "a calculated one, made by putting other elements into a structure from the Materials Project or the Crystallography Open Database and relaxing it with the learned potential PET-OMat"}, "values": {"refractive_index_at_long_wavelengths": 1.7, "electronic_permittivity": 2.91, "refractive_index_at_589_nm": 1.74, "refractive_index_at_589_nm_by_polarisation": {"along b": 1.73, "at 25° from a": 1.74, "at 43° from c": 1.74}, "birefringence_at_long_wavelengths": 0.014, "birefringence_at_589_nm": 0.014, "abbe_number": 33, "onset_of_direct_absorption_at_1_per_μm_eV": 5.07, "onset_above_band_gap_eV": 0.19, "onset_of_direct_absorption_at_10_per_μm_eV": 5.86, "direct_absorption_at_589_nm_per_μm": 0, "efficiency_of_an_ideal_solar_cell_0.5_μm_thick_by_direct_absorption_percent": 0.0}, "ground_state": {"method": "r²SCAN+U+rVV10", "program": "dft", "energy_above_hull_meV_per_atom": 34, "magnetic_order": "antiferromagnetic"}, "notes_on_the_results": {"notes": ["Every transition is moved up by 0.63 eV, which makes the least direct gap 4.88 eV, as in HSE06. That is also its band gap.", "The transition across r²SCAN+U+rVV10's least direct gap is allowed: its Kane energy 2|p|²/m is 1.10 eV, as a mean over polarisations.", "Some polarisation reaches 1 per μm at 4.91 eV, and at 5.16 eV all of them do, a spread of 0.25 eV. The first polarisation lies at 7° from b and the last at 10° from a, 89° apart.", "Up to 12 eV, the mean ε₂, smoothed by 0.1 eV, has peaks of 2.7 at 6.2 eV, 4.5 at 8.2 eV and 4.1 at 9.4 eV."]}, "run_times": {"this_property": ["HSE06 single point with band energies (28 atoms, 9 k-points, bands at 7 k-points, spin-polarised): 74 s on 32 vCPUs (Intel Xeon).", "r²SCAN+U+rVV10 single point with independent-particle optics (28 atoms, 45 k-points, 301 bands, k·p interpolation between the k-points, spin-polarised): 4.0 min on 16 vCPUs (Intel Xeon).", "r²SCAN+U+rVV10 single point with independent-particle optics (28 atoms, 45 k-points, 1 k-point for the optics, 95 empty bands, spin-polarised): 2.5 min on 16 vCPUs (Intel Xeon).", "Together these used 2.4 vCPU-hours."]}}